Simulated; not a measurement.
{"formula": "NaIn(TeO3)2", "space_group": "Pbca", "property": "an insulator's band gap by Slater's half-occupation idea, a semilocal stand-in for GW", "method": {"name": "the DFT-1/2 method, starting from the crystal as relaxed in r²SCAN", "program": "VASP 6.6.1; Quantum ESPRESSO 7.5 for the free atoms' tabulated potentials", "run_in": "PBEsol-1/2", "in_general": "Ferreira, Marques and Teles's method (2008) adds to PBEsol the change in an atom's potential on losing half an electron, cut off to give the widest gap. It is self-consistent, without spin–orbit coupling. Against Tran and Blaha's measured gaps (2017), ours average 0.3 eV too wide for 32 semiconductors (at worst 1.0), and too narrow for five wide-gap oxides (0.5), seven wide-gap halides (1.0), and copper(I) oxide and halides (0.9). Quantum ESPRESSO's atomic code gives that change in the potential, and VASP the levels. Our own scripts trim the change, add it to the PAW data, choose the shells and radii, and find the band edges.", "caveats": ["Its base functional and its rule for d shells were kept here partly because the alternatives overshot measured gaps further, and this crystal may have been among those compared."]}, "caution": "Some of these results are doubtful; see the notes after them.", "structure": {"cell": {"a": 8.314, "b": 13.644, "c": 10.667}, "sites": [["Na", "8c", 0.1072, 0.1423, 0.2675], ["In", "8c", 0.2055, 0.0136, 0.0031], ["Te", "8c", 0.0305, 0.0813, 0.7183], ["Te", "8c", 0.1529, 0.745, 0.0176], ["O", "8c", 0.001, 0.5134, 0.6269], ["O", "8c", 0.0989, 0.7329, 0.6837], ["O", "8c", 0.1047, 0.5325, 0.1338], ["O", "8c", 0.1594, 0.1683, 0.0463], ["O", "8c", 0.1839, 0.5555, 0.8304], ["O", "8c", 0.236, 0.1385, 0.4757]], "relaxed_in": "r²SCAN", "starting_structure": "a measured one from the Crystallography Open Database"}, "values": {"band_gap_in_PBEsol-1/2_in_eV": 4.41, "excess_of_the_least_direct_gap_over_the_band_gap_in_PBEsol-1/2_in_eV": 0}, "notes_on_the_results": {"notes": ["Band gap in PBEsol-1/2, by VASP, on the structure that r²SCAN gave: 4.41 eV, direct, at Γ.", "In plain PBEsol, the valence top's projection on the atoms' orbitals is 74% O p and 14% Te p. Half an electron was taken from O 2p.", "The radius was scanned on a coarser k-mesh, where plain PBEsol gives a gap of 3.06 eV. With O 2p's potential cut off at 1.24, 1.45 and 1.70 Å, the gap is 4.33, 4.40 and 4.04 eV, so 1.37 Å was taken, at the peak of a curve through those.", "With the correction, Te 5p holds 16% of the top on that mesh, short of the quarter from which a shell is corrected. Correcting it too, with a quarter of an electron from each bonded shell, would give 3.74 eV there, in place of 4.41. That threshold is only a convention, and a like crystal may fall on its other side.", "With the correction, the projection is 67% O p, 16% Te p and 14% Te s at the valence top, and 38% Te p, 24% O p, 17% In s and 14% O s at the conduction bottom.", "Band gap in r²SCAN itself, by our DFT code in the ground state: 3.55 eV, direct, at Γ."]}, "run_times": {"this_calculation": ["VASP, PBEsol-1/2 ground state and band-edge search, with the coarser runs that choose the correction (80 atoms, 12 k-points): 7.1 h on 60 vCPUs (AMD EPYC)."]}}